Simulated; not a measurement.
{"formula": "V6MnIn", "space_group": "Pm-3", "property": "relaxed structure and formation energy", "method": {"name": "r²SCAN", "program": "dft", "known_error": "On magnetic metals in our tests, it missed measured formation enthalpies by 0.08 eV per atom and volumes by 2% on average. Its competing phases and elements may have used any of our builds. Put on one zero, their energies agreed within 0.13 meV per atom in nine of ten, but about one magnetic run in fifty ended in another state."}, "notes": ["A learned potential took the relaxation's first steps, and DFT finished it. No distortion of lower symmetry was looked for, except any that an order of spins or orbitals brings, so the crystal may be unstable against one.", "The hull is built from a list of measured and predicted phases of these elements, in the same method. Most of those were relaxed by a learned potential and then loosely by DFT, which in a few left the potential's cell as it was.", "In our tests the cohesive energies of 22 transition metals missed by 0.4 eV per atom on average, and a compound carries its elements' errors in proportion.", "The states at the Fermi level are averaged over about 0.1 eV.", "Our list of phases has no other structure of this formula, so none was compared.", "r²SCAN can give a metal moments that are too large, or that the real one lacks, and can choose the wrong order."], "structure": {"cell": {"a": 4.833}, "sites": [["V", "6f", 0.2363, 0, 0.5], ["Mn", "1a", 0, 0, 0], ["In", "1b", 0.5, 0.5, 0.5]], "relaxed_in": "r²SCAN", "before_relaxation": {"source": "a guess, made by putting other elements into a known structure and scaling its cell", "space_group": "Pm-3", "cell": {"a": 4.805}, "sites": [["V", "6f", 0.2392, 0, 0.5], ["Mn", "1a", 0, 0, 0], ["In", "1b", 0.5, 0.5, 0.5]]}}, "values": {"formation_energy_eV_per_atom": 0.02, "energy_above_hull_meV_per_atom": 95, "cohesive_energy_eV_per_atom": 4.19, "band_gap_eV": 0.0, "states_at_fermi_level_per_eV_per_atom": 0.6, "unenhanced_sommerfeld_coefficient_mJ_per_K2_per_mol_of_atoms": 1.41, "density_g_per_cm3": 6.99, "volume_Å3_per_atom": 14.11, "magnetic_order": "ferrimagnetic", "kind_of_order_is_decided_in_this_method": true, "net_moment_μB_per_formula_unit": 0.37, "dimensions_of_bonding": 3, "is_polar": false, "nearest_neighbours_Å": {"V–V": 2.28, "V–Mn": 2.67, "V–In": 2.73}, "neighbours": {"V": "10 V (1 at 2.28, 1 at 2.55 and 8 at 2.96 Å), 2 Mn at 2.67 Å and 2 In at 2.73 Å", "Mn": "12 V at 2.67 Å [distorted icosahedron]", "In": "12 V at 2.73 Å [icosahedron]"}, "lowest_mixture_of_other_formulas": [{"formula": "V", "share_of_atoms": 0.575}, {"formula": "VMn", "space_group": "Pm-3m", "share_of_atoms": 0.25, "formation_energy_eV_per_atom": -0.224, "structure_is_from": "the Materials Project"}, {"formula": "V2In5", "space_group": "P4/mbm", "share_of_atoms": 0.175, "formation_energy_eV_per_atom": -0.106, "structure_is_by_analogy": true}], "energy_above_that_mixture_meV_per_atom": 95}, "notes_on_the_results": {"notes": ["The formation energy is relative to bcc V, antiferromagnetic δ-Mn (lower in r²SCAN than its usual form) and tetragonal In."]}, "run_times": {"relaxation_and_ground_state": ["The learned potential PET-OMat, first guess at the structure, which DFT may not use (8 atoms): 7 s on 4 vCPUs (AMD EPYC).", "r²SCAN single point, 2 runs (8 atoms, spin-polarised): 15 s (5×5×5 k-mesh) and 33 s (432 k-points, light settings) on 4 vCPUs (AMD EPYC).", "r²SCAN relaxation, 2 runs (spin-polarised): 9 s (8 atoms, 432 k-points, 5 steps) and 37 s (16 atoms, 180 k-points, 7 steps) on 16 vCPUs (AMD EPYC).", "r²SCAN single point, 8 runs (8 atoms): from 6 s (432 k-points, light settings) to 34 s (432 k-points, spin-polarised, light settings) on 4 vCPUs (AMD EPYC), summing to 2.6 min.", "r²SCAN single point, 5 runs (16 atoms, spin-polarised): from 9 s (6×6×6 k-mesh, light settings) to 36 s (432 k-points) on 16 vCPUs (AMD EPYC), summing to 93 s.", "r²SCAN single point with band energies (8 atoms, 864 k-points, bands at 121 k-points, spin-polarised): 11 s on 16 vCPUs (AMD EPYC).", "Together these used 54 vCPU-minutes."]}}